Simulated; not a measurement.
{"formula": "Rh2CuSn", "space_group": "Fm-3m", "property": "dilute substitutional solute", "of": {"solute": "Ni"}, "method": {"name": "r²SCAN supercell, relaxed in a fixed cell and corrected for its strain", "program": "dft", "known_error": "In pure non-magnetic metals, plain r²SCAN missed 22 measured heats of solution by 0.13 eV on average and up to 0.5, 32 changes of volume by 0.6 Å³ and up to 3.8, with transition metals' the worst, and 18 bindings with a vacancy by 0.07 eV and up to 0.2, and all three heats at saturation were 0.3 to 0.7 eV too high; no compound was checked."}, "notes": ["One atom of Ni took the place of one of Cu or Rh or Sn in a supercell of 64 atoms that repeats every 10.7 Å, and the atoms were relaxed in the fixed cell. Each of three unlike sites was calculated.", "The values leave out spin–orbit coupling."], "caution": "Some of these results are doubtful; see the notes after them.", "structure": {"cell": {"a": 6.154}, "sites": [["Rh", "8c", 0.25, 0.25, 0.25], ["Cu", "4a", 0, 0, 0], ["Sn", "4b", 0.5, 0.5, 0.5]], "relaxed_in": "r²SCAN", "starting_structure": "a measured one from the Crystallography Open Database"}, "values": {"replaces": "Cu", "heat_of_solution_from_its_element_eV": -0.02, "chemical_potential_of_the_replaced_atom_for_that_heat_from_its_element_eV": -0.35, "heat_of_solution_at_saturation_eV": 0.01, "change_of_volume_Å3_per_solute_atom": 0.0, "solute_moment_μB": 1.1}, "ground_state": {"method": "r²SCAN", "program": "dft", "energy_above_hull_meV_per_atom": 0, "magnetic_order": "none"}, "notes_on_the_results": {"notes": ["Its heat of solution on Cu is −0.02 eV, counted from ferromagnetic fcc Ni (space group Fm-3m). That is for the growth of the host that favours the solute most, with a chemical potential, counted from the element at 0 K, of −0.35 eV for Cu, in equilibrium with solid Rh₂Sn from the Materials Project. The heat would be 0.03 eV on Rh and 0.88 eV on Sn, in the growth that favours each. So those differences needn't be site preferences. The Ni prefers the site of Cu to that of Rh by 0.54 eV where the host is grown poorest in Cu, the site of Rh to that of Cu by 0.30 eV where it is poorest in Rh, and the site of Cu to that of Rh by 0.19 eV where it is poorest in Sn. At saturation the heat on Cu is 0.01 eV, with chemical potentials, counted from the elements at 0 K, of 0.00 eV for Ni and −0.32 eV for Cu, in equilibrium with solid Rh₂NiSn (structure by analogy). That heat depends on how stable solid Rh₂NiSn really is, for which only a predicted structure was used. With little or no cost even then, it may dissolve far beyond the dilute limit, or form a compound that isn't listed.", "With the Ni on Cu, relaxing moves the nearest atoms: 8 Rh by 0.01 Å inwards; 6 Sn by under 0.01 Å. The Ni stays on the site, and as nearest neighbours has 8 Rh at 2.65 Å and 6 Sn at 3.08 Å. By the cell's stress and the host's bulk modulus, each atom of Ni would hardly change the crystal's volume, by 0.0 Å³. The Ni has a moment of 1.12 μB. A real solute's may fluctuate or be screened, which this calculation can't show, and its size and heat depend on it. The cell has a net moment of 1.95 μB, along the solute's.", "On Rh the Ni would change the volume by −2.7 Å³, has next to no moment, and has 4 Cu at 2.61 Å, 4 Sn at 2.65 Å and 6 Rh at 3.06 Å. On Sn it would change the volume by −7.4 Å³, has a moment of 1.21 μB, and has 8 Rh at 2.59 Å and 6 Cu at 3.05 Å.", "No site between the atoms was calculated. Each cell was relaxed again after the Ni had been pushed 0.3 Å off its place, so that no symmetry could hold it. That lowered the cell's energy by 0.06 eV for the lone Ni on Cu, and the results above are for that form. A lower form may still have been missed. Zero-point motion and the entropy of vibrations are left out."]}, "run_times": {"this_property": ["Choice of a supercell: 2 s on 16 vCPUs (AMD EPYC).", "r²SCAN single point, 3 runs (4 atoms, 3,456 k-points): 8 to 9 s each on 4 vCPUs, summing to 25 s.", "r²SCAN single point, 8 runs (64 atoms): from 20 s (3×3×3 k-mesh, spin-polarised) to 17 min (6×6×6 k-mesh, spin-polarised) on 16 vCPUs (AMD EPYC), summing to 28 min.", "r²SCAN relaxation in a fixed cell, 14 runs (64 atoms, 3×3×3 k-mesh): from 13 s (2 steps) to 6.8 min (spin-polarised, 5 steps) on 16 vCPUs, summing to 21 min.", "Together these used 13 vCPU-hours.", "Its runs, timed or not, include those on the perfect crystal, but not any shared ones behind its elements' energies and its competing phases."]}}